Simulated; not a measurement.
{"formula": "CaMgCu2", "space_group": "R-3m", "property": "electric field gradients and quadrupole couplings", "method": {"name": "r²SCAN", "program": "dft", "known_error": "In our tests on 74 crystals, 83 quadrupole couplings of various elements lay typically 10% from the measured ones, and within 25% four times in five, though small ones can be far off."}, "notes": ["The gradients are for atoms at rest. Vzz is the tensor's principal value of largest size. A coupling is the size of eQVzz/h, for the isotope's tabulated quadrupole moment Q (Stone, IAEA, INDC(NDS)-0833, 2021)."], "caution": "Some of these results are doubtful; see the notes after them.", "values": {"sites": {"Ca": {"Vzz_1e21_V_per_m2": -2.61, "asymmetry": 0.0, "isotope": "43Ca", "quadrupole_coupling_size_MHz": 2.58, "highest_NQR_line_MHz": 0.552}, "Mg": {"Vzz_1e21_V_per_m2": 2.69, "asymmetry": 0.0, "isotope": "25Mg", "quadrupole_coupling_size_MHz": 12.9, "highest_NQR_line_MHz": 3.88}, "Cu": {"Vzz_1e21_V_per_m2": 4.22, "asymmetry": 0.0, "Vzz_axis": "along c (towards a neighbouring Ca)", "isotope": "63Cu", "quadrupole_coupling_size_MHz": 22.4, "highest_NQR_line_MHz": 11.2}}}, "structure": {"cell": {"a": 4.417, "c": 14.714}, "sites": [["Ca", "3a", 0, 0, 0], ["Mg", "3b", 0, 0, 0.5], ["Cu", "6c", 0, 0, 0.1946]], "relaxed_in": "r²SCAN", "starting_structure": "a calculated one from the Alexandria database"}, "ground_state": {"method": "r²SCAN", "program": "dft", "energy_above_hull_meV_per_atom": 69, "magnetic_order": "none"}, "notes_on_the_results": {"notes": ["By Löwdin's projections, Cu's d orbitals hold 9.83 electrons, and dxy + dx²−y² − (dxz + dyz)/2 − dz² is −0.01, with z along the axis of Vzz. These counts move charge from anions to cations, so they compare only between sites with like neighbours, and to about 0.03 electron. A positive imbalance makes Vzz more positive, but uneven p orbitals, which aren't counted, often outweigh it.", "At Ca and Mg, a coarser mesh of k-points may change the gradient by up to a quarter, or by 0.04 × 10²¹ V/m² where it is small.", "The remaining notes are on the crystal's structure and ground state.", "Another structure of this formula, one from Alexandria in space group Pnma, lies 17 meV per atom below the crystal."]}, "run_times": {"this_property": ["r²SCAN single point with electric field gradients, 2 runs (4 atoms): 12 s (5,400 k-points) and 13 s (12,500 k-points) on 16 vCPUs.", "r²SCAN single point (4 atoms, 2,700 k-points): 50 s on 4 vCPUs (Intel Xeon).", "Together these used 10 vCPU-minutes."]}}